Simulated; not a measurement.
{"formula": "YTaFe", "space_group": "P4/nmm", "property": "plasma frequency and Fermi velocity", "method": {"name": "r²SCAN", "program": "The DFT code and BoltzTraP2 26.3.1", "known_error": "In our tests on 28 metals, its plasma frequencies missed the measured ones by 13% in the median and were mostly too high, most of all in the magnets Fe and FeSn, at 1.7 and 2.6 times the measured."}, "notes": ["BoltzTraP2 interpolated the bands from 168 irreducible k-points. The sums over the Fermi surface are at 300 K, without spin–orbit coupling. The plasma frequency is Drude's, unscreened. All electrons are taken to have one mean free path λ, which isn't calculated. Correlations that make electrons heavier are left out.", "These are the figures of the magnetic order that is given, and can change much with that order.", "The remaining notes are on the crystal's structure and ground state.", "r²SCAN puts the magnetic metals Cr, Fe and Co too low in energy beside many of their compounds, so one that has been made can seem unstable, most of all where that element is among its competing phases.", "r²SCAN can give a metal moments that are too large, or that the real one lacks, and can choose the wrong order."], "structure": {"origin_choice": 2, "cell": {"a": 4.356, "c": 6.386}, "sites": [["Y", "2c", 0.25, 0.25, 0.3625], ["Ta", "2a", 0.75, 0.25, 0], ["Fe", "2c", 0.25, 0.25, 0.8059]], "relaxed_in": "r²SCAN", "starting_structure": "a calculated one from the Alexandria database"}, "values": {"plasma_frequency_eV": 3.6, "rms_fermi_velocity_1e5_m_per_s": 3.58, "resistivity_times_mean_free_path_1e-16_ohm_m2": 14.5, "lowest_plasma_frequency_eV": 1.93, "highest_plasma_frequency_eV": 4.2, "resistivity_times_mean_free_path_along_best_axis_1e-16_ohm_m2": 11.0, "resistivity_times_mean_free_path_along_worst_axis_1e-16_ohm_m2": 41.0}, "ground_state": {"method": "r²SCAN", "program": "dft", "energy_above_hull_meV_per_atom": 179, "magnetic_order": "antiferromagnetic"}, "notes_on_the_results": {"notes": ["The plasma frequency is 4.20 eV in the ab plane and 1.93 along c, with a root mean square of 3.60. On their own k-mesh, these sums have 0.78 states per eV and atom at the Fermi level.", "The resistivity times λ is 11.0 × 10⁻¹⁶ Ω m² in the ab plane and 41.0 along c, with a harmonic mean of 14.5."]}, "run_times": {"this_property": ["r²SCAN single point with band energies, 3 runs (6 atoms, 720 k-points, spin-polarised): from 24 s (bands at 75 k-points) to 49 s (bands at 320 k-points) on 16 vCPUs (Intel Xeon), summing to 1.7 min.", "BoltzTraP2, band interpolation and Boltzmann transport, 2 runs (6 atoms, 8 bands): 5 s (168 irreducible k-points) and 6 s (75 irreducible k-points) on 4 vCPUs (AMD EPYC).", "Together these used 27 vCPU-minutes."]}}